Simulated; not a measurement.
{"formula": "Ba2ScNbS6", "space_group": "R-3m", "property": "lattice thermal conductivity", "of": {"temperature_K": 300}, "method": {"name": "harmonic phonons by finite displacements in r²SCAN", "program": "Our DFT code for the forces and phonopy 4.13 for the interpolation, with our own scripts for the force constants and sums", "known_error": "In our tests of r²SCAN, 11 of 136 crystals with a measured structure had an imaginary mode, and in 7 crystals whose lowest mode was at 20i to 73i cm⁻¹, VASP's lay within 9 cm⁻¹ of it."}, "notes": ["Wavevectors q are in the reciprocal axes of the conventional cell."], "caution": "Some of these results are doubtful; see the notes after them.", "values": {"conductivity_W_per_m_K": null}, "structure": {"cell": {"a": 6.945, "c": 35.301}, "sites": [["Ba", "6c", 0, 0, 0.1274], ["Ba", "6c", 0, 0, 0.2919], ["Sc", "6c", 0, 0, 0.4129], ["Nb", "3a", 0, 0, 0], ["Nb", "3b", 0, 0, 0.5], ["S", "18h", 0.1633, 0.8367, 0.04], ["S", "18h", 0.1656, 0.8344, 0.4588]], "relaxed_in": "r²SCAN", "starting_structure": "a calculated one from the Alexandria database"}, "ground_state": {"method": "r²SCAN", "program": "our DFT code", "energy_above_hull_meV_per_atom": 45, "magnetic_order": "none"}, "notes_on_the_results": {"notes": ["No conductivity was calculated, since the Boltzmann equation needs every phonon to be real.", "With so small a gap the electrons are smeared by 0.15 eV, as a metal's are, which can put some of them across it.", "There are imaginary modes at 4 of the 4 wavevectors that were calculated. The lowest calculated mode is 81i cm⁻¹ at q = (0, 0, 3/2). It has 99% of its kinetic energy on S. S moves furthest. So the crystal would distort at 0 K, unless zero-point motion prevents it. Heat can make such a structure stable, which harmonic phonons can't show.", "The remaining notes are on the crystal's structure and ground state.", "In r²SCAN, a gap as narrow as this crystal's is often half the real one, or less."]}, "run_times": {"this_property": ["Our DFT code, r²SCAN single point, 65 runs: from 12 s (20 atoms, 128 k-points) to 93 s (40 atoms, 64 k-points) on 16 vCPUs (AMD EPYC), summing to 66 min.", "phonopy, phonon spectrum and thermal properties from given force constants (20 atoms): 3 s on 4 vCPUs (AMD EPYC).", "phonopy, phonon density of states from given force constants (20 atoms): 3 s on 4 vCPUs (AMD EPYC).", "Together these used 17 vCPU-hours."]}}